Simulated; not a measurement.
{"formula": "CaYSn2", "space_group": "Pmc2_1", "property": "plasma frequency and Fermi velocity", "method": {"name": "r²SCAN", "program": "The DFT code and BoltzTraP2 26.3.1", "known_error": "In our tests on 28 metals, its plasma frequencies missed the measured ones by 13% in the median and were mostly too high, most of all in the magnets Fe and FeSn, at 1.7 and 2.6 times the measured."}, "notes": ["BoltzTraP2 interpolated the bands from 175 irreducible k-points. The sums over the Fermi surface are at 300 K, without spin–orbit coupling. The plasma frequency is Drude's, unscreened. All electrons are taken to have one mean free path λ, which isn't calculated. Correlations that make electrons heavier are left out."], "values": {"plasma_frequency_eV": 3.11, "rms_fermi_velocity_1e5_m_per_s": 4.02, "resistivity_times_mean_free_path_1e-16_ohm_m2": 22.0, "lowest_plasma_frequency_eV": 2.11, "highest_plasma_frequency_eV": 4.44, "resistivity_times_mean_free_path_along_best_axis_1e-16_ohm_m2": 11.3, "resistivity_times_mean_free_path_along_worst_axis_1e-16_ohm_m2": 45.4}, "structure": {"cell": {"a": 4.272, "b": 6.194, "c": 8.657}, "sites": [["Ca", "2a", 0, 0.1227, 0], ["Y", "2b", 0.5, 0.3681, 0.3625], ["Sn", "2a", 0, 0.4118, 0.6356], ["Sn", "2b", 0.5, 0.1123, 0.7245]], "relaxed_in": "r²SCAN", "starting_structure": "a calculated one from the Alexandria database"}, "ground_state": {"method": "r²SCAN", "program": "dft", "energy_above_hull_meV_per_atom": 59, "magnetic_order": "none"}, "notes_on_the_results": {"notes": ["The plasma frequency is 4.44 eV along a, 2.20 along b and 2.11 along c, with a root mean square of 3.11. On their own k-mesh, these sums have 0.66 states per eV and atom at the Fermi level.", "The resistivity times λ is 11.3 × 10⁻¹⁶ Ω m² along a, 38.8 along b and 45.4 along c, with a harmonic mean of 22.0."]}, "run_times": {"this_property": ["r²SCAN single point with band energies (8 atoms, 210 k-points, bands at 69 k-points): 34 s on 4 vCPUs (Intel Xeon).", "r²SCAN single point with band energies, 2 runs (8 atoms, 210 k-points): 7 s (bands at 175 k-points) and 22 s (bands at 320 k-points) on 16 vCPUs (AMD EPYC).", "BoltzTraP2, band interpolation and Boltzmann transport, 2 runs (8 atoms, 6 bands): 3 s (69 irreducible k-points) and 3 s (175 irreducible k-points) on 4 vCPUs (Intel Xeon).", "Together these used 10 vCPU-minutes."]}}